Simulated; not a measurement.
{"formula": "Cu3VTe3Se", "space_group": "R3m", "property": "surface energy and band edges", "of": {"face": "(1 0 -1 1)", "terminations": ["half a plane of Cu, with Te at 1.38 Å beneath it as cut", "half a plane of Cu, with 2 Te at 1.47 Å beneath it as cut"]}, "method": {"name": "r²SCAN on a slab, with HSE06 for the band edges that are marked so", "program": "dft", "known_error": "In our tests on ten faces, ionisation energies were on average 0.4 eV off in HSE06 and 0.8 in r²SCAN, and up to 1.1 and 1.7 too low (MgO), and seven faces' affinities 0.3 and 0.4 eV off on average, and up to 0.9 and 1.2; the surface energy is untested."}, "notes": ["The band edges are the crystal's own, and leave out the face's states in the gap, which either side may hold.", "The cut leaves half of one plane on each side, and a face that ends in a whole plane can have very different values.", "The cut breaks 4.4 Cu–Te (2.56 Å) and 1.5 Cu–Se (2.40 Å) bonds per nm², besides 2.9 Cu–V (2.88 to 2.95 Å) contacts, for the two new faces together.", "The slab's two sides differ, so its energy and stress are their means, and any pair of numbers is in the order of the terminations.", "The slab is bare and stoichiometric. A learned potential (PET-OMat) chose its cut and starting positions, from which r²SCAN relaxed it, with its middle held. A reconstruction may have been missed.", "The values leave out spin–orbit coupling.", "The remaining notes are on the crystal's structure and ground state.", "r²SCAN puts Cu's and Ag's filled d levels too high, so such a compound's gap is typically 0.6 to 1.1 eV too narrow, and can close."], "caution": "Some of these results are doubtful; see the notes after them.", "structure": {"cell": {"a": 8.174, "c": 10.265}, "sites": [["Cu", "9b", 0.1638, 0.8362, 0], ["V", "3a", 0, 0, 0.1662], ["Te", "9b", 0.1704, 0.8296, 0.2496], ["Se", "3a", 0, 0, 0.9379]], "relaxed_in": "r²SCAN", "starting_structure": "a calculated one from the Materials Project", "slab": {"atoms": 64, "thickness_A": 23.3, "surface_cell": {"a": 8.17, "b": 8.31, "gamma": 90.0}}}, "values": {"mean_surface_energy_J_per_m2": 0.44, "ionisation_energy_eV": [4.35, 4.21], "electron_affinity_eV": [3.69, 3.55], "ionisation_energy_hse06_eV": [4.59, 4.45], "electron_affinity_hse06_eV": [3.49, 3.35], "empty_surface_states_below_conduction_bottom_eV": 0.23, "mean_tensile_surface_stress_averaged_over_directions_N_per_m": 0.1, "outer_atoms_move_out_from_slab_middle_A": [{"Cu": -0.37}, {"Cu": -0.39}]}, "ground_state": {"method": "r²SCAN", "program": "dft", "energy_above_hull_meV_per_atom": 2, "magnetic_order": "none"}, "notes_on_the_results": {"notes": ["Another cut of this face, which the learned potential puts about as low or lower, wasn't calculated to the end or failed a check."]}, "run_times": {"this_property": ["The learned potential PET-OMat, first guess at the structure, which DFT may not use (8 atoms): 8 s on 4 vCPUs (AMD EPYC).", "The learned potential PET-OMat, screening and relaxations of candidate slabs, 3 runs (at most 128 atoms): from 49 s (1 face) to 3.9 min (12 faces) on 16 vCPUs (AMD EPYC), summing to 5.7 min.", "r²SCAN single point, 16 runs: from 12 s (16 atoms, 96 k-points) to 3.3 min (64 atoms, 16 k-points, cell with vacuum) on 16 vCPUs, summing to 19 min.", "r²SCAN single point, 7 runs: from 28 s (8 atoms, 150 k-points) to 1.8 min (8 atoms, 931 k-points) on 4 vCPUs (Intel Xeon), summing to 6.7 min.", "r²SCAN relaxation in a fixed cell, 9 runs (cell with vacuum): from 36 s (40 atoms, 25 k-points, 4 steps) to 1.9 min (64 atoms, 9 k-points, 5 steps) on 16 vCPUs, summing to 9.6 min.", "r²SCAN single point with band energies, 4 runs (cell with vacuum): from 2.4 min (40 atoms, 49 k-points, bands at 7 k-points) to 4.7 min (40 atoms, 20 k-points, bands at 29 k-points) on 16 vCPUs, summing to 12 min.", "r²SCAN single point with band energies (8 atoms, 108 k-points, bands at 1 k-point): 13 s on 4 vCPUs (Intel Xeon).", "HSE06 single point with band energies (8 atoms, 108 k-points, bands at 5 k-points): 59 s on 16 vCPUs (AMD EPYC).", "HSE06 single point (8 atoms, 108 k-points): 55 s on 16 vCPUs (AMD EPYC).", "HSE06 single point, 4 runs (cell with vacuum): from 78 s (24 atoms, 9 k-points) to 4.7 min (48 atoms, 4 k-points) on 16 vCPUs, summing to 11 min.", "Together these used 16 vCPU-hours.", "These runs were for 5 cuts of its faces together."]}}